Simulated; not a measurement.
{"formula": "Mn3Rh4Sb", "space_group": "I4/mmm", "property": "Mössbauer parameters", "of": {"nucleus": "121Sb"}, "method": {"name": "r²SCAN", "program": "dft", "known_error": "In our tests its isomer shifts missed 16 measured ones by 0.5 mm/s on average, and its quadrupole couplings missed 83 measured ones of various elements, three of them Sb's, by 10% in the median."}, "notes": ["The parameters are for atoms at rest. Velocities are for the γ ray of 37.13 keV. The coupling is eQVzz, for the ground level's tabulated quadrupole moment Q of −543 mb (Stone, IAEA, INDC(NDS)-0833, 2021).", "The hyperfine field rests on the calculated magnetic order, leaves out its orbital and dipolar parts, and isn't given as a value. At Sb in Pd₂MnSb it was 15% too large (Phys. Rev. C 13, OSTI 7362589).", "The isomer shift is against InSb, from the density at the nucleus by a straight line that is fitted to the measured shifts of 16 sites. In our tests that line put InSb itself at +0.47 mm/s, and not at zero. How well it ranks similar crystals hasn't been tested.", "Spin–orbit coupling is left out, which can move the gradients at and beside Sb. In our tests it moved some heavy elements' by next to nothing, and Bi's in Bi₂Se₃ by over half.", "The gradients are those of the magnetic state, whose order, uneven filling of the orbitals or slight distortion can give a site a gradient or an asymmetry that the structure's symmetry forbids.", "The remaining notes are on the crystal's structure and ground state.", "r²SCAN can give a metal moments that are too large, or that the real one lacks, and can choose the wrong order.", "r²SCAN's large moments on Mn made several metals' volumes over 5% too large in our tests."], "values": {"sites": {"Sb": {"isomer_shift_mm_per_s": 3.3, "quadrupole_coupling_mm_per_s": -0.78, "Vzz_1e21_V_per_m2": 1.78, "asymmetry": 0, "Vzz_axis": "along c", "contact_hyperfine_field_T": null}}}, "structure": {"cell": {"a": 4.372, "c": 12.288}, "sites": [["Mn", "2a", 0, 0, 0], ["Mn", "4e", 0, 0, 0.2478], ["Rh", "8g", 0, 0.5, 0.1258], ["Sb", "2b", 0, 0, 0.5]], "relaxed_in": "r²SCAN", "starting_structure": "a guess, made by putting other elements into another crystal's structure, and relaxing or resizing it with learned potentials"}, "ground_state": {"method": "r²SCAN", "program": "dft", "energy_above_hull_meV_per_atom": 0, "magnetic_order": "ferromagnetic"}, "notes_on_the_results": {"notes": ["At Sb the calculation gives a contact hyperfine field of +37.3 T, counted as positive along the crystal's net spin moment.", "By Löwdin's projections, Sb's valence shell holds 1.49 s and 3.43 p electrons, of which the p orbital along the axis of Vzz holds 1.12 electrons, and the two across it 1.15 each on average. These counts move charge from anions to cations, so they compare only between sites with like neighbours, and to about 0.03 electron. In our tests an imbalance of under 0.2 electron followed the gradient poorly. In a few test crystals an s electron was worth about −19 mm/s of shift, and a p electron +1."]}, "run_times": {"this_property": ["r²SCAN single point with electric field gradients, 2 runs (8 atoms, spin-polarised): 31 s (1,728 k-points) and 58 s (4,000 k-points) on 16 vCPUs (AMD EPYC).", "r²SCAN single point (8 atoms, 800 k-points, spin-polarised): 94 s on 4 vCPUs (AMD EPYC).", "Together these used 30 vCPU-minutes."]}}